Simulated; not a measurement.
{"formula": "CaS2O3·6H2O", "space_group": "P-1", "property": "effective masses", "method": {"name": "r²SCAN+rVV10 without spin–orbit coupling or phonons, as the bare bands' conductivity masses, averaged over each edge's carriers at 300 K", "program": "The DFT code and BoltzTraP2 26.3.1", "known_error": "We have no test on bands as narrow as its holes', whose masses depend strongly on the functional, and whose real carriers often hop as small polarons, while in our tests the electrons' masses of 12 semiconductors were 8% off HSE06's."}, "notes": ["A carrier's mass is the harmonic mean over directions.", "The distance to the next band is the least at one k-point, among the states within 0.1 eV of the edge.", "A density-of-states mass gives the effective density of states at 300 K, and can lie under the conductivity mass where a band isn't parabolic.", "Values are capped at 50 mₑ. A heavier mass is only rough, and the interpolation's noise can make it far too light.", "Coordinates of k are in the reciprocal axes of the conventional cell.", "The remaining notes are on the crystal's structure and ground state.", "The gap in r²SCAN+rVV10 is typically 20 to 30% too narrow, by our tests."], "structure": {"cell": {"a": 5.708, "b": 7.355, "c": 11.074, "alpha": 72.07, "beta": 80.68, "gamma": 87.53}, "sites": [["Ca", "2i", 0.0895, 0.3903, 0.2635], ["H", "2i", -0.0102, 0.7783, 0.0988], ["H", "2i", 0.0329, 0.0395, 0.6163], ["H", "2i", 0.0722, 0.3355, 0.5464], ["H", "2i", 0.1317, 0.9689, 0.7459], ["H", "2i", 0.1707, 0.7297, 0.4744], ["H", "2i", 0.1922, 0.6594, 0.931], ["H", "2i", 0.2623, 0.7804, 0.1029], ["H", "2i", 0.3035, 0.3869, -0.0071], ["H", "2i", 0.3587, 0.6645, 0.8034], ["H", "2i", 0.3576, 0.189, 0.0893], ["H", "2i", 0.4462, 0.0633, 0.3535], ["H", "2i", 0.4619, 0.2226, 0.416], ["S", "2i", 0.3789, 0.1004, 0.8537], ["S", "2i", 0.4454, 0.3014, 0.6803], ["O", "2i", -0.0007, 0.7335, 0.5014], ["O", "2i", 0.0336, 0.9304, 0.6938], ["O", "2i", 0.137, 0.7068, 0.0886], ["O", "2i", 0.222, 0.5968, 0.8637], ["O", "2i", 0.2269, 0.4128, 0.6554], ["O", "2i", 0.3061, 0.3181, 0.0835], ["O", "2i", 0.3579, 0.576, 0.321], ["O", "2i", 0.4352, 0.2013, 0.3367], ["O", "2i", 0.4859, 0.7981, 0.4182]], "relaxed_in": "r²SCAN+rVV10", "starting_structure": "a measured one from the Crystallography Open Database"}, "values": {"electron_mass_mₑ": 0.81, "electron_masses_by_direction_mₑ": {"at 3° from [01−1]": 0.52, "at 9° from the normal to the bc plane": 0.96, "at 24° from b": 1.3}, "electron_density_of_states_mass_mₑ": 0.78, "effective_density_of_conduction_states_at_300_K_per_cm3": 1.7e+19, "conduction_bottom_at": "Γ", "distance_to_the_next_conduction_band_eV": 0.17, "hole_mass_mₑ": 45, "hole_masses_by_direction_mₑ": {"at 25° from [101]": 33, "at 9° from [11−1]": "over 50", "at 21° from b": "over 50"}, "hole_density_of_states_mass_mₑ": 22, "effective_density_of_valence_states_at_300_K_per_cm3": 2.6e+21, "valence_top_at": "near k = (−0.36, 0.11, 0.25)", "distance_to_the_next_valence_band_eV": 0.0}, "ground_state": {"method": "r²SCAN+rVV10", "program": "dft", "energy_above_hull_meV_per_atom": 12, "magnetic_order": "none"}, "notes_on_the_results": {"notes": ["Holes, whose edge lies at a point near k = (−0.36, 0.11, 0.25): 32.6 mₑ at 25° from [101], 50 at 9° from [11−1] and 61 at 21° from b, with a harmonic mean of 44.8. Their density-of-states mass, with all bands and valleys, is 21.8 mₑ. At the edge's own wavevector, the next band lies 0.05 eV lower. Among the states within 0.1 eV of the edge, that vertical distance falls to zero.", "The remaining notes are on the crystal's structure and ground state.", "Its volume ends 5% smaller than in the measured structure from which it began. The calculation leaves out thermal and zero-point expansion."]}, "run_times": {"this_property": ["r²SCAN+rVV10 single point with band energies, 6 runs (48 atoms, 24 k-points): from 8 s (bands at 1 k-point) to 31 s (bands at 320 k-points) on 16 vCPUs (AMD EPYC), summing to 2.3 min.", "BoltzTraP2, band interpolation and Boltzmann transport (48 atoms, 6 bands, 517 irreducible k-points): 6 s on 4 vCPUs (Intel Xeon).", "Together these used 37 vCPU-minutes."]}}